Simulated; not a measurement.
{"formula": "Y2FeRuSi2", "space_group": "P-4m2", "property": "magnetic moments under pressure", "method": {"name": "r²SCAN, from cells of slightly less and more volume with the shape and atoms relaxed, at 0 K", "program": "dft", "known_error": "In our tests of r²SCAN on three strongly magnetic metals, the net moment's fall with pressure was within 12% of the measured one in two of them, but three times too small in YFe₂, and in 29 crystals whose d ln m/d ln V was 1 or more, another meta-GGA found no magnetic order in half, and typically differed by a factor of two in the rest."}, "notes": ["The remaining notes are on the crystal's structure and ground state.", "r²SCAN puts the magnetic metals Cr, Fe and Co too low in energy beside many of their compounds, so one that has been made can seem unstable, most of all where that element is among its competing phases.", "r²SCAN can give a metal moments that are too large, or that the real one lacks, and can choose the wrong order."], "caution": "The crystal's structure or ground state is in some doubt; see the notes after the results.", "structure": {"cell": {"a": 3.965, "c": 7.079}, "sites": [["Y", "2g", 0, 0.5, 0.3324], ["Fe", "1a", 0, 0, 0], ["Ru", "1b", 0.5, 0.5, 0], ["Si", "2g", 0, 0.5, 0.7984]], "relaxed_in": "r²SCAN", "starting_structure": "a calculated one from the Open Quantum Materials Database"}, "values": {"log_moment_slope_with_log_volume": 0.71, "hydrostatic_bulk_modulus_GPa": 99.9}, "ground_state": {"method": "r²SCAN", "program": "dft", "energy_above_hull_meV_per_atom": 72, "magnetic_order": "ferrimagnetic"}, "notes_on_the_results": {"notes": ["With 2% less and more volume (steps of 0.02 in ln V), and the shape and atoms relaxed, in the same magnetic order, the pressure changes by +2.09 and −1.90 GPa, which is a bulk modulus of 99.9 GPa. Each 1% of volume changes a by 0.21% and c by 0.58%.", "The integral of the spin density's size, which is 0.60 μB per atom, changes by −1.50% when squeezed and by +1.36% when stretched, so d ln m/d ln V is 0.71. The net moment changes by +0.051 and −0.039 μB per formula unit.", "The remaining notes are on the crystal's structure and ground state.", "In its magnetic order, a distortion shifts atoms by up to 0.04 Å, which is averaged out in the structure that is given."]}, "run_times": {"this_property": ["r²SCAN relaxation in a fixed cell, 8 runs (12 atoms, 400 k-points, spin-polarised): from 65 s (3 steps) to 2.0 min (4 steps) on 16 vCPUs (AMD EPYC), summing to 12 min."]}}